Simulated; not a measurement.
{"formula": "HfFePt2", "space_group": "I4/mmm", "property": "optical response and colour of a metal", "method": {"name": "r²SCAN", "program": "dft", "known_error": "In our tests on 21 metals, its reflectance near 633 nm missed the measured one by 4 percentage points in the median, but by 19 to 28 in copper, TiN and AuAl₂, and in an earlier test by 38 in VN."}, "notes": ["The spectrum is that of independent particles, without local fields or spin–orbit coupling. The free electrons' damping isn't calculated, but taken as 0.1 eV. The transitions between bands are smeared by 0.1 eV, and their lifetimes, which would smooth peaks and dips, are left out.", "A reflectance is a flat surface's at normal incidence, and the colour is that of its mirror reflection in daylight. They and ε are means over polarisations. The film is free-standing and has that mean ε, and the sunlight is AM1.5G. The sphere is far smaller than the wavelength, and a value for a range is a mean over photon energy.", "These are the figures of the magnetic order that is given, and can change much with that order. The plasma energy and colour can be far off if the moments are false.", "The lowest plasmon is taken as the first energy at which ε₁ rises through zero with an ε₂ under 2, or under 5 if that zero is sharp. The strongest peak of energy loss can lie far higher. Over 8 eV ε₁ often grazes zero, so the plasmon can be many eV wide, and another zero could have counted. Its energy hasn't been tested against measurement.", "The remaining notes are on the crystal's structure and ground state.", "r²SCAN puts the magnetic metals Cr, Fe and Co too low in energy beside many of their compounds, so one that has been made can seem unstable, most of all where that element is among its competing phases.", "r²SCAN can give a metal moments that are too large, or that the real one lacks, and can choose the wrong order."], "structure": {"cell": {"a": 3.977, "c": 7.902}, "sites": [["Hf", "2a", 0, 0, 0], ["Fe", "2b", 0, 0, 0.5], ["Pt", "4d", 0, 0.5, 0.25]], "relaxed_in": "r²SCAN", "starting_structure": "a calculated one from the Alexandria database"}, "values": {"unscreened_plasma_energy_of_free_electrons_eV": 5.04, "least_unscreened_plasma_energy_over_polarisations_eV": 4.48, "polarisation_of_plasmon_and_onset": "along c", "lowest_plasmon_eV": 14.25, "interband_onset_eV": null, "reflectance_percent": {"450 nm": 53, "550 nm": 52, "633 nm": 55, "650 nm": 55}, "permittivity_at_633_nm": {"ε1": 6.2, "ε2": 26}, "interband_ε2": {"0.5 eV": 5.3, "0.75 eV": 11, "1 eV": 14, "1.25 eV": 17, "1.5 eV": 27, "2 eV": 26, "3 eV": 17, "5 eV": 11}, "colour_CIELAB": {"L*": 78, "a*": 2, "b*": 0, "C*": 2}, "sunlight_absorbed_by_an_opaque_piece_percent": 46, "daylight_through_a_10_nm_film_percent": 19, "width_of_hyperbolic_range_eV": 0.0, "absorption_of_a_small_sphere_in_water_um2_per_um3": {"400 to 700 nm": 11, "700 to 1350 nm": 4.8}, "mean_interband_ε2_from_800_to_2500_nm": 15}, "ground_state": {"method": "r²SCAN", "program": "dft", "energy_above_hull_meV_per_atom": 52, "magnetic_order": "ferromagnetic"}, "notes_on_the_results": {"notes": ["The free electrons' plasma energy is 5.04 eV (4.5 across c and 6.0 along c). The plasmon is given for light polarised along c, where the crystal conducts best. That polarisation's ε₁ first rises through zero at 1.19 eV, but with an ε₂ of 9.5 that is too damped to count as a plasmon. The lowest zero that is sharp, or has little loss, is the plasmon at 14.25 eV.", "Up to 8 eV, the mean ε₂ of the transitions between bands has a local peak of 28 at 1.6 eV. For light polarised along c, the ε₂ of the transitions between bands is already over 1 at 0.3 eV, the lowest energy that is looked at, so no onset is given. A clear window, in which it stays under 1 just above the plasmon, is looked for only where the plasmon lies under 5 eV.", "At 633 nm, depending on the polarisation, it reflects 57% across c and 51% along c, a contrast of 5 points by the unrounded values.", "Between 0.5 and 5 eV, a small sphere of it in water absorbs with its most prominent peak at 1.13 eV, where its cross-section for each volume is 6.5 μm² per μm³ and ε is −3.2 + 8.8i for the polarisation that absorbs most. By 5 eV that cross-section has risen further, to 49. The sphere's plasmon needs ε₁ near −3.5 and a small ε₂.", "From 3.32 eV to 4.79 eV, ε₁ is negative for one polarisation and positive for another, and that is the widest of several such stretches. But to count as hyperbolic it has to be larger in size than ε₂ in both, and no such range is 0.05 eV wide. Within that stretch it comes nearest at 4.56 eV, where ε is −2.4 + 12i across c and 2.9 + 14i along c."]}, "run_times": {"this_property": ["r²SCAN single point with independent-particle optics (4 atoms, 3,456 k-points, 81 bands, k·p interpolation between the k-points, spin-polarised): 5.8 min on 4 vCPUs (Intel Xeon)."]}}